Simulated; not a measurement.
{"formula": "KSrCrCl6", "space_group": "P-31c", "property": "orbital make-up of the electronic states", "method": {"name": "r²SCAN+U+rVV10 (U = 1 eV on Cr), with Löwdin's projections of the states", "program": "our DFT code", "known_error": "In our tests on eleven compounds of Cr to Ni, VASP's U, which acts on other orbitals than our DFT code's, gave the d states 1 to 9 points more of the valence edge, in one made the lowest empty state another band's, and moved the d states' centre up by up to 0.4 eV and the anion's p down by up to 0.6 in the five where those were compared, while another choice of orbitals often changes a share by 10 to 60% of itself."}, "notes": ["Our DFT code projects the states on free atoms' orbitals, made orthogonal by Löwdin's method, and our own script averages over energy, so counts and shares are approximate.", "A shell's centre is the mean energy of the middle 80% of its filled states, over all its element's atoms, and its marks are the means around their 10% and 90% points. Its count includes its share of the bonds, so a formally empty shell has one too.", "Energies are from the valence-band top, and states are counted down to −17 eV. A shell may have gaps between its marks, so its centre is a mean and needn't be a level. Weight in a distant band can pull a mark far out, and the centre too.", "The U lowers the filled states of the shell that it acts on and raises the empty ones, so these figures depend on its size.", "The shares of the highest filled and the lowest empty state are means over any states that are degenerate with them. Those within 0.3 eV can differ, since a flatter band nearby can outweigh that state.", "The rest of the states lies in shells that aren't named, such as most elements' outer s, or in no orbital, as between the atoms. Most metals' empty p shells aren't projected on, so their neighbours' counts and shares take in part of that weight.", "The empty d shell of Sr is projected on for the shares, and not for the counts.", "The d shell of Sr is wide enough to take in part of the neighbours' states, so its weight in the filled states can be too high.", "The remaining notes are on the crystal's structure and ground state.", "In our tests on five chlorides and bromides, the gap in r²SCAN with a U was up to 1.5 eV too narrow.", "r²SCAN+U+rVV10 can choose the wrong magnetic order, or give one to a crystal that really has none."], "caution": "The crystal's structure or ground state is in some doubt; see the notes after the results.", "structure": {"cell": {"a": 6.984, "c": 12.174}, "sites": [["K", "2b", 0, 0, 0], ["Sr", "2c", "1/3", "2/3", 0.25], ["Cr", "2d", "2/3", "1/3", 0.25], ["Cl", "12i", 0.0553, 0.395, 0.6361]], "relaxed_in": "r²SCAN+U+rVV10 (U = 1 eV on Cr)", "starting_structure": "a calculated one from the Alexandria database"}, "values": {"filled_shells": {"K 3p": {"electrons_per_atom": 6.0, "centre_eV": -11.22, "lower_mark_eV": -11.2, "upper_mark_eV": -11.2}, "Cr 3d": {"electrons_per_atom": 4.4, "centre_eV": -1.81, "lower_mark_eV": -4.0, "upper_mark_eV": -0.1}, "Cl 3p": {"electrons_per_atom": 5.6, "centre_eV": -1.41, "lower_mark_eV": -2.8, "upper_mark_eV": -0.3}}, "shares_within_0.3_eV_of_the_valence_band_top_percent": {"Cl 3p": 75, "Cr 3d": 23, "Sr 4d": 1, "the rest": 1}, "shares_within_0.3_eV_of_the_conduction_band_bottom_percent": {"Cr 3d": 61, "Cl 3p": 32, "Sr 4d": 1, "the rest": 6}, "shares_of_the_highest_filled_state_percent": {"Cl 3p": 65, "Cr 3d": 34, "the rest": 1}, "shares_of_the_lowest_empty_state_percent": {"Cr 3d": 62, "Cl 3p": 29, "Sr 4d": 1, "the rest": 8}, "other_spins_edge_below_the_valence_band_top_eV": 0.19, "other_spins_edge_above_the_conduction_band_bottom_eV": 1.31, "top_and_bottom_have_opposite_spins": false}, "ground_state": {"method": "r²SCAN+U+rVV10", "program": "our DFT code", "energy_above_hull_meV_per_atom": 56, "magnetic_order": "ferromagnetic", "kind_of_order_is_decided_in_this_method": false}, "notes_on_the_results": {"notes": ["The highest energy at which K 3p holds most of the states is −11.19 eV, and the next band begins 7.60 eV above that.", "The remaining notes are on the crystal's structure and ground state.", "The magnetic order is undecided, since the lowest states are too close to rank with confidence."]}, "run_times": {"this_property": ["Our DFT code, r²SCAN+U+rVV10 single point with density of states, 2 runs (18 atoms, 48 k-points, 405-point k-mesh for the density of states, spin-polarised): 65 to 66 s each on 16 vCPUs (Intel Xeon).", "Of these, the runs added for the analysis of the shells (methods run: r²SCAN+U+rVV10) used 18 vCPU-minutes.", "Of these, the runs added for the analysis of the band edges (methods run: r²SCAN+U+rVV10) used 17 vCPU-minutes.", "A calculation may also rest on runs that weren't added for it."]}}